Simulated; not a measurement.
{"material": "amorphous La₂Ti₂O₇ on GaN", "family": "amorphous insulators on GaN and silicon carbide", "design": {"channel": "GaN", "host": "Ti", "guest": "La", "share": 0.5, "nitrogen": 0}, "what": "one cell of amorphous La₂Ti₂O₇", "formula": "La18Ti18O63", "method": "Quenched from the melt with the learned potential PET-MAD, which also gave the vibrations, and relaxed with its cell in r²SCAN (our DFT code). The gap with vibrations is from one snapshot, so its difference from the gap at rest is noisy. A gap is at Γ. It passes over one filled level for every 20 anions, and up to as many empty ones that are spread over fewer than ten atoms. The optical permittivity is from r²SCAN in VASP.", "check_against_measurements": {"summary": "Barriers for holes were compared with 18 photoemission values from three groups, mostly of simple oxides on GaN. A change of insulator within one group's values was 0.63 eV off, against 1.03 eV for predicting no change, but among the metal oxides alone it was hardly better than predicting no change. Barriers for electrons failed the same check (1.6 eV off, no better than no change), and oxynitrides, the interface's own dipole and the other properties are unchecked.", "properties": {"barrier for holes": {"bar": "missed, with an error in a change of 0.63 eV, where 0.5 was allowed and predicting no change gives 1.03", "least_change_taken_as_resolved": "0.65 eV"}}, "failed": {"barrier for electrons": "an error in a change of 1.63 eV, against a bar of 0.50 and 1.60 for predicting no change"}}, "known_limit": "Against 12 measured cases on GaN and SiC, ten of this method's conduction edges were within about 0.8 eV, as often high as low. MgO's was about 3 eV too low, and that of an oxide of Al and Ti 1.5 eV too high. So a change in the barrier for electrons between insulators was no better than predicting none.", "caveats": ["By our own rule, a cell is partly crystallised if its cations' strongest Bragg peak is over half a perfect crystal's. Glassy ones have 0.15 to 0.4 of it, and some lie between.", "The hybrid's gaps of these glasses can miss those of real films by about 2 eV either way. Silica's is 9.9 eV against a measured 8.9 (Afanas'ev and Stesmans, 2000), and MgO's barriers on GaN are 2.3 eV for holes and 0.1 for electrons, against a measured 1.2 and 2.8 (Supardan and colleagues, 2019)."], "quench_ps": 14.1, "partly_crystallised": false, "density_g_cm3": 4.879, "optical_permittivity_zz": 4.246, "gap_ev": {"r2scan": 3.638, "hse06": 4.833, "dielectric_dependent_pbe0": 5.463, "dielectric_dependent_pbe0_with_vibrations": 4.816}, "cations": {"La": {"anions_around": 7.389, "median_bond_angstrom": 2.511}, "Ti": {"anions_around": 5.056, "median_bond_angstrom": 1.88}}, "largest_force_left_ev_angstrom": 0.054, "structure_from_learned_potential": {"lattice_angstrom": [[11.443, 0.0, 0.0], [0.0, 11.443, 0.0], [0.0, 0.0, 11.443]], "sites_fractional": [["Ti", 0.0859, 0.6593, 0.5414], ["Ti", 0.8629, 0.0219, 0.8565], ["O", 0.9416, 0.9155, 0.9513], ["La", 0.6908, 0.948, 0.319], ["La", 0.1383, 0.3361, 0.5397], ["O", 0.7698, 0.3409, 0.5085], ["Ti", 0.3217, 0.2586, 0.8102], ["La", 0.7156, 0.6308, 0.2105], ["O", 0.0568, 0.149, 0.5648], ["O", 0.91, 0.6867, 0.0624], ["Ti", 0.2028, 0.7632, 0.8118], ["O", 0.5679, 0.9718, 0.4827], ["O", 0.3686, 0.096, 0.8598], ["La", 0.6764, 0.9222, 0.657], ["O", 0.5624, 0.5609, 0.8004], ["O", 0.1769, 0.6583, 0.1946], ["O", 0.3258, 0.6879, 0.7574], ["Ti", 0.4112, 0.0014, 0.4657], ["O", 0.811, 0.5021, 0.8338], ["O", 0.9351, 0.6095, 0.5709], ["La", 0.195, 0.0176, 0.9779], ["Ti", 0.5383, 0.2307, 0.6504], ["O", 0.6808, 0.5081, 0.0636], ["O", 0.8811, 0.6516, 0.3462], ["O", 0.2667, 0.4417, 0.215], ["O", 0.1015, 0.7779, 0.4356], ["O", 0.8276, 0.1176, 0.3985], ["O", 0.0366, 0.4065, 0.9345], ["La", 0.5174, 0.4179, 0.9746], ["O", 0.743, 0.708, 0.6699], ["Ti", 0.8047, 0.685, 0.5064], ["O", 0.5366, 0.4994, 0.334], ["La", 0.474, 0.7298, 0.8995], ["O", 0.4964, 0.2907, 0.1373], ["La", 0.3822, 0.5199, 0.6435], ["Ti", 0.6469, 0.2324, 0.1606], ["Ti", 0.0394, 0.2552, 0.8796], ["Ti", 0.2392, 0.55, 0.3225], ["O", 0.8194, 0.2489, 0.1936], ["La", 0.3528, 0.7971, 0.1627], ["O", 0.8755, 0.9909, 0.7016], ["O", 0.3643, 0.9206, 0.3352], ["Ti", 0.6481, 0.4297, 0.4391], ["Ti", 0.9442, 0.4861, 0.3234], ["La", 0.0031, 0.5361, 0.7686], ["Ti", 0.8313, 0.8056, 0.0113], ["O", 0.3977, 0.5915, 0.0259], ["O", 0.1214, 0.648, 0.8884], ["O", 0.7807, 0.4508, 0.313], ["O", 0.6793, 0.5894, 0.4726], ["O", 0.3105, 0.9387, 0.5735], ["O", 0.0127, 0.3418, 0.7082], ["O", 0.3534, 0.0204, 0.1143], ["O", 0.6339, 0.28, 0.3319], ["O", 0.5853, 0.7583, 0.3113], ["O", 0.4293, 0.114, 0.6288], ["Ti", 0.711, 0.6175, 0.7997], ["La", 0.1015, 0.9558, 0.5591], ["O", 0.7894, 0.8478, 0.161], ["O", 0.9686, 0.3245, 0.3761], ["Ti", 0.2595, 0.0403, 0.2638], ["O", 0.3535, 0.1317, 0.3936], ["O", 0.3575, 0.6628, 0.3312], ["O", 0.312, 0.3701, 0.9173], ["O", 0.296, 0.3255, 0.6699], ["O", 0.7156, 0.7296, 0.915], ["O", 0.4884, 0.9096, 0.7711], ["O", 0.6684, 0.1468, 0.6608], ["O", 0.982, 0.4707, 0.1775], ["O", 0.2779, 0.8181, 0.9507], ["O", 0.0947, 0.7581, 0.6711], ["O", 0.6258, 0.0777, 0.1718], ["O", 0.1701, 0.1871, 0.8272], ["O", 0.6787, 0.267, 0.0084], ["O", 0.1664, 0.5406, 0.6204], ["O", 0.3039, 0.4511, 0.4415], ["O", 0.2198, 0.1891, 0.2163], ["La", 0.1985, 0.5204, 0.0356], ["La", 0.8742, 0.2031, 0.6299], ["O", 0.4961, 0.2884, 0.7924], ["O", 0.1195, 0.0269, 0.3509], ["O", 0.2104, 0.9383, 0.7724], ["O", 0.47, 0.6684, 0.547], ["La", 0.4008, 0.314, 0.3118], ["O", 0.7891, 0.8389, 0.4811], ["La", 0.5284, 0.0319, 0.9928], ["La", 0.025, 0.1734, 0.2331], ["Ti", 0.5031, 0.651, 0.399], ["La", 0.841, 0.397, 0.0297], ["O", 0.0412, 0.1769, 0.0223], ["O", 0.717, 0.9818, 0.8816], ["O", 0.5368, 0.3626, 0.5459], ["O", 0.0891, 0.5383, 0.398], ["La", 0.0317, 0.7834, 0.2413], ["O", 0.5205, 0.8481, 0.0543], ["O", 0.8932, 0.1839, 0.8437], ["Ti", 0.3619, 0.9915, 0.7276], ["Ti", 0.8011, 0.2665, 0.3596], ["O", 0.1625, 0.9211, 0.1625]]}, "structure_after_r2scan": {"lattice_angstrom": [[11.699, -0.116, -0.385], [-0.116, 11.222, 0.232], [-0.385, 0.232, 11.346]], "sites_fractional": [["Ti", 0.0805, 0.6689, 0.5229], ["Ti", 0.8821, 0.0475, 0.9061], ["O", 0.9414, 0.9065, 0.9962], ["La", 0.6931, 0.9464, 0.3409], ["La", 0.1226, 0.3421, 0.5391], ["O", 0.7968, 0.3548, 0.4969], ["Ti", 0.3177, 0.2618, 0.8047], ["La", 0.7017, 0.6437, 0.2013], ["O", 0.0462, 0.1497, 0.5858], ["O", 0.8577, 0.684, 0.0518], ["Ti", 0.1992, 0.7647, 0.8063], ["O", 0.5664, 0.9643, 0.4944], ["O", 0.3675, 0.0969, 0.855], ["La", 0.6906, 0.912, 0.6979], ["O", 0.5579, 0.5591, 0.7945], ["O", 0.1848, 0.6555, 0.1794], ["O", 0.3167, 0.6863, 0.7578], ["Ti", 0.4157, 0.9971, 0.4684], ["O", 0.8155, 0.4946, 0.8454], ["O", 0.9334, 0.6061, 0.5451], ["La", 0.2036, 0.0186, 0.9795], ["Ti", 0.5428, 0.2215, 0.6613], ["O", 0.6697, 0.5522, 0.0048], ["O", 0.8848, 0.6565, 0.3079], ["O", 0.2306, 0.4174, 0.2075], ["O", 0.0858, 0.7964, 0.4176], ["O", 0.8238, 0.1114, 0.4305], ["O", 0.0426, 0.3869, 0.9708], ["La", 0.5168, 0.4115, 0.9695], ["O", 0.7703, 0.6734, 0.6926], ["Ti", 0.7907, 0.6774, 0.5375], ["O", 0.5394, 0.4842, 0.3288], ["La", 0.4718, 0.7225, 0.9045], ["O", 0.5018, 0.2827, 0.1384], ["La", 0.3685, 0.5199, 0.6466], ["Ti", 0.6524, 0.2317, 0.1698], ["Ti", 0.0332, 0.2654, 0.8741], ["Ti", 0.2266, 0.5397, 0.3126], ["O", 0.835, 0.2274, 0.1991], ["La", 0.3637, 0.7956, 0.1733], ["O", 0.8765, 0.9983, 0.7533], ["O", 0.3526, 0.9142, 0.3436], ["Ti", 0.6548, 0.408, 0.4384], ["Ti", 0.9346, 0.4999, 0.3102], ["La", 0.9786, 0.5541, 0.7529], ["Ti", 0.8015, 0.8312, 0.0158], ["O", 0.409, 0.5761, 0.0415], ["O", 0.1041, 0.6508, 0.8771], ["O", 0.7853, 0.4515, 0.2591], ["O", 0.6857, 0.5794, 0.4599], ["O", 0.3097, 0.9384, 0.5742], ["O", 0.0091, 0.351, 0.7214], ["O", 0.3715, 0.999, 0.0998], ["O", 0.6553, 0.2743, 0.3343], ["O", 0.5725, 0.7556, 0.3137], ["O", 0.4328, 0.1099, 0.6256], ["Ti", 0.7016, 0.6055, 0.8425], ["La", 0.1059, 0.9663, 0.5491], ["O", 0.7743, 0.852, 0.1715], ["O", 0.9781, 0.3282, 0.3692], ["Ti", 0.2493, 0.0399, 0.2654], ["O", 0.3693, 0.1314, 0.3796], ["O", 0.3585, 0.6371, 0.3327], ["O", 0.321, 0.4013, 0.8788], ["O", 0.2933, 0.3112, 0.656], ["O", 0.6954, 0.769, 0.8787], ["O", 0.4913, 0.9126, 0.7863], ["O", 0.6679, 0.1331, 0.6834], ["O", 0.9936, 0.4778, 0.1753], ["O", 0.2751, 0.7982, 0.9539], ["O", 0.087, 0.7632, 0.656], ["O", 0.6299, 0.075, 0.1792], ["O", 0.1742, 0.2039, 0.8476], ["O", 0.6819, 0.2896, 0.0219], ["O", 0.1619, 0.5459, 0.6125], ["O", 0.2897, 0.433, 0.4349], ["O", 0.2345, 0.1703, 0.1601], ["La", 0.216, 0.5315, 0.0179], ["La", 0.8652, 0.1958, 0.6413], ["O", 0.4959, 0.2828, 0.7948], ["O", 0.1303, 0.082, 0.3464], ["O", 0.2121, 0.9377, 0.7688], ["O", 0.4836, 0.6487, 0.5493], ["La", 0.397, 0.3171, 0.2994], ["O", 0.7776, 0.8349, 0.5106], ["La", 0.5306, 0.0245, 0.9987], ["La", 0.0622, 0.2461, 0.1883], ["Ti", 0.5084, 0.6333, 0.4002], ["La", 0.8386, 0.4218, 0.0382], ["O", 0.0219, 0.1336, 0.9977], ["O", 0.7401, 0.9952, 0.9376], ["O", 0.5553, 0.3467, 0.5453], ["O", 0.0899, 0.553, 0.3874], ["La", 0.0256, 0.7735, 0.2016], ["O", 0.5341, 0.8283, 0.0614], ["O", 0.877, 0.2119, 0.8509], ["Ti", 0.3648, 0.9901, 0.7286], ["Ti", 0.8276, 0.2542, 0.3575], ["O", 0.1711, 0.9209, 0.1736]]}, "run_times": ["r²SCAN and HSE06 on the channel's crystal in our DFT code (4 atoms): 11 s on 16 vCPUs (Intel Xeon).", "melt, quench and vibrations of the glass with PET-MAD, 6 runs (99 atoms): 1,944 to 2,293 s each on 4 vCPUs (AMD EPYC).", "r²SCAN relaxation of the glass in our DFT code, 6 runs (99 atoms): 175 to 718 s each on 16 vCPUs (AMD EPYC, Intel Xeon).", "levels of the glass in our DFT code, once with HSE06 and twice with dielectric-dependent PBE0, 6 runs (99 atoms): 275 to 429 s each on 16 vCPUs (AMD EPYC, Intel Xeon).", "melt and quench of the insulator on the channel with PET-MAD, 10 runs (276 atoms): 981 to 1,899 s each on 16 vCPUs (AMD EPYC).", "r²SCAN relaxation of the stack in our DFT code, 10 runs (366 atoms): 310 to 1,060 s each on 16 vCPUs (AMD EPYC, Intel Xeon)."]}